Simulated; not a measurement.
{"formula": "Ti5AuGa2", "space_group": "I4/mcm", "property": "a calculation that gave no result", "of": {"calculation": "magnetocrystalline anisotropy", "settings": {"functional": "r2SCAN", "self-consistent": false}}, "method": {"name": "magnetocrystalline anisotropy, for the crystal as relaxed in r²SCAN", "program": "dft"}, "notes": ["The remaining notes are on the crystal's structure and ground state.", "r²SCAN can give a metal moments that are too large, or that the real one lacks, and can choose the wrong order."], "caution": "The crystal's structure or ground state is in some doubt; see the notes after the results.", "structure": {"cell": {"a": 6.935, "c": 11.14}, "sites": [["Ti", "4c", 0, 0, 0], ["Ti", "16l", 0.1582, 0.6582, 0.1567], ["Au", "4a", 0, 0, 0.25], ["Ga", "8h", 0.362, 0.862, 0]], "relaxed_in": "r²SCAN", "starting_structure": "a calculated one from the Alexandria database"}, "ground_state": {"method": "r²SCAN", "program": "dft", "energy_above_hull_meV_per_atom": 68, "magnetic_order": "antiferromagnetic"}, "notes_on_the_results": {"notes": ["The anisotropy is not settled, since the spins' response to spin–orbit coupling could not be solved.", "The remaining notes are on the crystal's structure and ground state.", "In its magnetic order, a distortion strains the crystal by up to 0.2%, which is averaged out in the structure that is given."]}, "run_times": {"this_calculation": ["r²SCAN single point with force-theorem magnetic anisotropy, stopped by an error (16 atoms, 6×6×6 k-mesh, spin-polarised): 2.9 min on 16 vCPUs (Intel Xeon)."]}}